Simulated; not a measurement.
{"formula": "ZrTiAs", "space_group": "I4/mmm", "property": "orbital make-up of the electronic states", "method": {"name": "r²SCAN, with Löwdin's projections of the states", "program": "our DFT code", "known_error": "In our tests on 61 crystals, our DFT code and VASP agreed within 0.05 eV on a centre and 1 point on a share nine times in ten, but another choice of orbitals often changes a share by 10 to 60% of itself, and typically moves a centre by 0.1 eV, or by 0.3 for an early metal's d and 0.7 for a metal's p."}, "notes": ["Our DFT code projects the states on free atoms' orbitals, made orthogonal by Löwdin's method, and our own script averages over energy, so counts and shares are approximate.", "A shell's centre is the mean energy of the middle 80% of its filled states, over all its element's atoms, and its marks are the means around their 10% and 90% points. Its count includes its share of the bonds, so a formally empty shell has one too.", "Energies are from the Fermi level, and states are counted down to −17 eV. A shell may have gaps between its marks, so its centre is a mean and needn't be a level. Weight in a distant band can pull a mark far out, and the centre too.", "Densities of states are of both spins, and are converged to about 5%, except beside narrow peaks and in dips. Those at the Fermi level are averaged over about 0.1 eV, so beside a steep edge they take in its tail.", "The rest of the states lies in shells that aren't named, such as most elements' outer s, or in no orbital, as between the atoms. Most metals' empty p shells aren't projected on, so their neighbours' counts and shares take in part of that weight."], "values": {"filled_shells": {"Zr 4d": {"electrons_per_atom": 3.2, "centre_eV": -2.33, "lower_mark_eV": -6.6, "upper_mark_eV": -0.5}, "Ti 3d": {"electrons_per_atom": 3.0, "centre_eV": -1.45, "lower_mark_eV": -4.5, "upper_mark_eV": -0.3}, "As 4s": {"electrons_per_atom": 1.5, "centre_eV": -12.1, "lower_mark_eV": -12.6, "upper_mark_eV": -10.8}, "As 4p": {"electrons_per_atom": 3.8, "centre_eV": -4.26, "lower_mark_eV": -5.7, "upper_mark_eV": -2.9}}, "states_at_the_fermi_level_per_eV_per_atom": 0.46, "mean_states_per_eV_per_atom_in_ranges_from_the_fermi_level": {"−1.5 to 0 eV": 0.84, "−0.3 to 0 eV": 0.61, "0 to 0.3 eV": 0.41, "0 to 1.5 eV": 0.6}, "shares_at_the_fermi_level_percent": {"Ti 3d": 62, "Zr 4d": 29, "As 4p": 3, "the rest": 5}, "states_at_the_fermi_level_per_eV_per_atom_of_its_element": {"Zr 4d": 0.4, "Ti 3d": 0.87, "As 4s": 0.004, "As 4p": 0.043}}, "structure": {"cell": {"a": 3.778, "c": 14.876}, "sites": [["Zr", "4e", 0, 0, 0.1791], ["Ti", "4c", 0, 0.5, 0], ["As", "4e", 0, 0, 0.3709]], "relaxed_in": "r²SCAN", "starting_structure": "a measured one from the Crystallography Open Database"}, "ground_state": {"method": "r²SCAN", "program": "our DFT code", "energy_above_hull_meV_per_atom": 0, "magnetic_order": "none"}, "notes_on_the_results": {"notes": ["Within 1.5 eV of the Fermi level the density of states, per eV and atom and averaged over about 0.1 eV, is highest (1.25) at −0.90 eV. It stays above half of that from −1.73 to −0.18 eV. Within 1.5 eV of the Fermi level it is lowest (0.41) at +0.20 eV."]}, "run_times": {"this_property": ["Our DFT code, r²SCAN single point with density of states (6 atoms, 10×10×10 k-mesh, 18×18×18 k-mesh for the density of states): 8 s on 16 vCPUs (AMD EPYC)."]}}